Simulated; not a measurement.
{"formula": "LiCe(BH4)3Cl", "space_group": "I-43m", "property": "band gap", "method": {"name": "HSE06, without phonons or spin–orbit coupling", "program": "dft", "known_error": "We have no test on such magnets, and in our tests on 44 magnetic insulators of 3d metals HSE06 missed the measured gap by 0.7 eV on average."}, "notes": ["The remaining notes are on the crystal's structure and ground state.", "r²SCAN leaves the 4f electron of trivalent Ce at the Fermi level, which can make an insulator a metal. A partly filled 4f shell has several states in r²SCAN, and a calculation can end in one that is up to 0.1 eV per atom above the lowest.", "r²SCAN can choose the wrong magnetic order, or give one to a crystal that really has none."], "caution": "The crystal's structure or ground state is in some doubt; see the notes after the results.", "structure": {"cell": {"a": 11.734}, "sites": [["Li", "2a", 0, 0, 0], ["Li", "6b", 0, 0.5, 0.5], ["Ce", "8c", 0.1521, 0.1521, 0.1521], ["B", "24g", 0.1215, 0.1215, 0.3684], ["H", "24g", 0.1139, 0.1139, 0.4704], ["H", "24g", 0.194, 0.194, 0.3458], ["H", "48h", 0.0321, 0.1521, 0.3226], ["Cl", "8c", 0.3933, 0.3933, 0.3933]], "relaxed_in": "r²SCAN", "starting_structure": "a calculated one from the Open Quantum Materials Database"}, "values": {"band_gap_eV": 4.58, "gap_type": "direct", "valence_top_at": "Γ", "conduction_bottom_at": "Γ", "least_direct_gap_eV": 4.58}, "ground_state": {"method": "r²SCAN", "program": "dft", "energy_above_hull_meV_per_atom": 27, "band_gap_eV": 0.99, "magnetic_order": "ferromagnetic", "kind_of_order_is_decided_in_this_method": false}, "notes_on_the_results": {"notes": ["Both edges belong to the majority spin.", "The valence bands are as high at H, to within 0.01 eV.", "The remaining notes are on the crystal's structure and ground state.", "The magnetic order is undecided, since the lowest states are too close to rank with confidence."]}, "run_times": {"this_property": ["HSE06 single point with band energies (72 atoms, 2×2×2 k-mesh, bands at 1 k-point, spin-polarised): 12 min on 16 vCPUs (Intel Xeon)."]}}